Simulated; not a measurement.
{"formula": "CrFe14Zn", "space_group": "Cmmm", "property": "magnetic ground state among collinear orders", "method": {"name": "r²SCAN", "program": "dft", "known_error": "On metals of V to Ni other than oxides and halides in our tests, it told rightly whether a magnet has a net moment or is an antiferromagnet in 82 of 96, made strong magnets' net moments 14% too large on average, and gave moments to 13 of 22 that have no magnetic order. Its competing phases and elements may have used any of our builds. Put on one zero, their energies agreed within 0.13 meV per atom in nine of ten, but about one magnetic run in fifty ended in another state."}, "notes": ["The moments are spins alone, and a site's is that within a sphere whose radius is about 0.4 of its atom's shortest bond.", "A label such as Fe1 counts that element's sites, in the structure's order.", "Moments that are too large can reverse the polarisation's sign, as they do in iron.", "r²SCAN puts the magnetic metals Cr, Fe and Co too low in energy beside many of their compounds, so one that has been made can seem unstable, most of all where that element is among its competing phases.", "In our tests r²SCAN made most magnetic metals' net moments too large, a few by over half. A weak moment can be several times too large, and even a large one may not be real."], "caution": "Some of these results are doubtful; see the notes after them.", "structure": {"cell": {"a": 5.847, "b": 8.067, "c": 8.067}, "sites": [["Cr", "2a", 0, 0, 0], ["Fe", "2c", 0.5, 0, 0.5], ["Fe", "2d", 0, 0, 0.5], ["Fe", "4e", 0.25, 0.25, 0], ["Fe", "4f", 0.25, 0.25, 0.5], ["Fe", "8n", 0, 0.2512, 0.2491], ["Fe", "8o", 0.2497, 0, 0.2542], ["Zn", "2b", 0.5, 0, 0]], "relaxed_in": "r²SCAN", "starting_structure": "a calculated one from the Alexandria database"}, "values": {"magnetic_order": "ferrimagnetic", "kind_of_order_is_decided_in_this_method": true, "net_moment_μB_per_formula_unit": 33.48, "magnetisation_T": 2.05, "site_moments_μB": {"Cr": -2.74, "Fe1": 2.8, "Fe2": 2.76, "Fe3": 2.7, "Fe4": 2.8, "Fe5": 2.71, "Fe6": 2.76, "Zn": -0.07}, "spin_polarisation_at_fermi_level_percent": -21, "list_of_orders": [{"order": "the ground state's order (spins opposed in none of the Fe2–Fe6 pairs at 2.46 Å, none of the Fe3–Fe5 pairs at 2.48 Å, all of the Cr–Fe3 pairs at 2.49 Å and none of the Fe1–Fe4 pairs at 2.49 Å)", "energy_meV_per_magnetic_atom": 0}, {"order": "spins opposed in none of the Fe2–Fe6 pairs at 2.46 Å, none of the Fe3–Fe5 pairs at 2.48 Å, all of the Cr–Fe3 pairs at 2.49 Å and half of the Fe1–Fe4 pairs at 2.49 Å", "energy_meV_per_magnetic_atom": 94}, {"order": "spins opposed in all of the Fe2–Fe6 pairs at 2.46 Å, none of the Fe3–Fe5 pairs at 2.48 Å, all of the Cr–Fe3 pairs at 2.49 Å and none of the Fe1–Fe4 pairs at 2.49 Å", "energy_meV_per_magnetic_atom": 98}]}, "ground_state": {"method": "r²SCAN", "program": "dft", "energy_above_hull_meV_per_atom": 35}, "notes_on_the_results": {"notes": ["By their coarse meshes of k-points, the list's energies can be several meV off.", "The polarisation is averaged over about 0.1 eV, and is negative since it favours the minority spin.", "Spins are parallel out to 2.46 Å, and opposed in all of the Cr–Fe3 pairs at 2.49 Å and in none of the Fe1–Fe4 pairs at 2.49 Å.", "This is the lowest state found from 88 collinear starts. The list's distances and energies, per Cr or Fe atom, are from rougher runs with fewer k-points, on the structure relaxed from parallel spins. Some spins of a parallel start turned over by themselves, so there is no relaxed parallel state to compare with. The list leaves out further states, from +124 up."]}}